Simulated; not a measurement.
{"formula": "TaPt6Al", "space_group": "P4/mmm", "property": "orbital make-up of the electronic states", "method": {"name": "r²SCAN, with Löwdin's projections of the states", "program": "our DFT code", "known_error": "In our tests on 61 crystals, our DFT code and VASP agreed within 0.05 eV on a centre and 1 point on a share nine times in ten, but another choice of orbitals often changes a share by 10 to 60% of itself, and typically moves a centre by 0.1 eV, or by 0.3 for an early metal's d and 0.7 for a metal's p."}, "notes": ["Our DFT code projects the states on free atoms' orbitals, made orthogonal by Löwdin's method, and our own script averages over energy, so counts and shares are approximate.", "A shell's centre is the mean energy of the middle 80% of its filled states, over all its element's atoms, and its marks are the means around their 10% and 90% points. Its count includes its share of the bonds, so a formally empty shell has one too.", "Energies are from the Fermi level, and states are counted down to −12 eV, or −17 for Ta 5d and Al 3p. A shell may have gaps between its marks, so its centre is a mean and needn't be a level. Weight in a distant band can pull a mark far out, and the centre too.", "Densities of states are of both spins, and are converged to about 5%, except beside narrow peaks and in dips. Those at the Fermi level are averaged over about 0.1 eV, so beside a steep edge they take in its tail.", "The rest of the states lies in shells that aren't named, such as most elements' outer s, or in no orbital, as between the atoms. Most metals' empty p shells aren't projected on, so their neighbours' counts and shares take in part of that weight.", "These states are calculated without spin–orbit coupling, which would split Pt 5d and Ta 5d."], "values": {"filled_shells": {"Ta 5d": {"electrons_per_atom": 3.7, "centre_eV": -4.51, "lower_mark_eV": -7.2, "upper_mark_eV": -1.7}, "Pt 5d": {"electrons_per_atom": 9.0, "centre_eV": -4.08, "lower_mark_eV": -6.7, "upper_mark_eV": -1.5}, "Al 3p": {"electrons_per_atom": 2.1, "centre_eV": -5.23, "lower_mark_eV": -8.3, "upper_mark_eV": -1.8}}, "states_at_the_fermi_level_per_eV_per_atom": 0.16, "mean_states_per_eV_per_atom_in_ranges_from_the_fermi_level": {"−1.5 to 0 eV": 0.48, "−0.3 to 0 eV": 0.26, "0 to 0.3 eV": 0.13, "0 to 1.5 eV": 0.67}, "shares_at_the_fermi_level_percent": {"Pt 5d": 85, "Al 3p": 7, "Ta 5d": 4, "the rest": 4}, "states_at_the_fermi_level_per_eV_per_atom_of_its_element": {"Ta 5d": 0.05, "Pt 5d": 0.18, "Al 3p": 0.092}}, "structure": {"cell": {"a": 3.941, "c": 7.836}, "sites": [["Ta", "1a", 0, 0, 0], ["Pt", "1c", 0.5, 0.5, 0], ["Pt", "1d", 0.5, 0.5, 0.5], ["Pt", "4i", 0, 0.5, 0.2481], ["Al", "1b", 0, 0, 0.5]], "relaxed_in": "r²SCAN", "starting_structure": "a calculated one from the Alexandria database"}, "ground_state": {"method": "r²SCAN", "program": "our DFT code", "energy_above_hull_meV_per_atom": 1, "magnetic_order": "none"}, "notes_on_the_results": {"notes": ["Within 1.5 eV of the Fermi level the density of states, per eV and atom and averaged over about 0.1 eV, is highest (1.09) at +1.40 eV. Within 1.5 eV of the Fermi level it is lowest (0.11) at +0.10 eV."]}, "run_times": {"this_property": ["Our DFT code, r²SCAN single point with density of states (8 atoms, 405 k-points, 2,601-point k-mesh for the density of states): 13 s on 16 vCPUs (AMD EPYC)."]}}